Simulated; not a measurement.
{"formula": "YIn(PO4)2", "space_group": "I-4m2", "property": "Seebeck coefficient against doping and temperature", "of": {"carriers": "electrons"}, "method": {"name": "Boltzmann equation at a constant relaxation time, on r²SCAN's bands with spin–orbit coupling", "program": "The DFT code and BoltzTraP2 26.3.1", "known_error": "In our only tests with gaps over 1 eV in r²SCAN, on three oxides and TiCoSb, whose gaps reach 2.2 eV, it fell short of all 14 measured coefficients, typically by a third."}, "notes": ["BoltzTraP2 interpolated the bands from 92 k-points that symmetry leaves distinct, and misses further points near the edges by about 1 meV.", "Each mass is that of one parabolic band with as many electrons and the same conductivity or Seebeck coefficient.", "The values without an axis are for grains of all orientations side by side.", "While one sign of carrier conducts, the coefficient depends on how the relaxation time changes with energy, and not on its length. The second set of values has scattering in proportion to the density of states, which in doped crystals missed measurements by more, nearly always falling short, and sometimes had the wrong sign.", "The highest power factor is sought among the dopings of 10¹⁷ to 10²¹ per cm³ that give the coefficient the carriers' own sign, and leave the Fermi level within 0.5 eV of the gap.", "Doping only moves the Fermi level in the static crystal's bands, which is crude at 10²¹ per cm³. Phonon drag and polarons are left out, and whether the crystal can be so doped or so heated isn't calculated.", "The remaining notes are on the crystal's structure and ground state.", "The gap in r²SCAN is typically 20 to 30% too narrow, by our tests."], "caution": "Some of these results are doubtful; see the notes after them.", "structure": {"cell": {"a": 6.817, "c": 5.949}, "sites": [["Y", "2a", 0, 0, 0], ["In", "2c", 0, 0.5, 0.25], ["P", "2b", 0, 0, 0.5], ["P", "2d", 0, 0.5, 0.75], ["O", "8i", 0.1774, 0, 0.6614], ["O", "8i", 0.3258, 0, 0.085]], "relaxed_in": "r²SCAN", "starting_structure": "a calculated one, made by putting other elements into a structure from the Materials Project or the Crystallography Open Database and relaxing it with the learned potential PET-OMat"}, "values": {"net_doping_per_cm3": [1e+18, 1e+19, 1e+20, 1e+21], "seebeck_coefficient_microvolt_per_K": {"300 K": [-414, -222, -75, null], "600 K": [-506, -310, -135, null], "900 K": [-562, -366, -181, -66]}, "seebeck_coefficient_with_scattering_by_density_of_states_microvolt_per_K": {"300 K": [-362, -176, -45, null], "600 K": [-452, -257, -89, null], "900 K": [-503, -307, -124, -1]}, "seebeck_coefficient_by_axis_microvolt_per_K": {"a": {"300 K": [-415, -224, -76, null], "600 K": [-509, -313, -138, null], "900 K": [-567, -370, -186, -73]}, "c": {"300 K": [-410, -219, -70, null], "600 K": [-498, -302, -124, null], "900 K": [-547, -350, -163, -27]}}, "conductivity_over_relaxation_time_1e18_per_ohm_m_s": {"300 K": [0.051, 0.51, 4.8, null], "600 K": [0.049, 0.48, 4.6, null], "900 K": [0.046, 0.45, 4.3, 31]}, "conductivity_over_relaxation_time_by_axis_1e18_per_ohm_m_s": {"a": {"300 K": [0.057, 0.57, 5.4, null], "600 K": [0.055, 0.55, 5.3, null], "900 K": [0.052, 0.52, 5.0, 40]}, "c": {"300 K": [0.04, 0.39, 3.5, null], "600 K": [0.036, 0.35, 3.2, null], "900 K": [0.032, 0.32, 2.9, 14]}}, "fermi_level_above_the_conduction_band_bottom_eV": {"300 K": [-0.06, 0.01, 0.13, null], "600 K": [-0.17, -0.05, 0.12, null], "900 K": [-0.31, -0.13, 0.08, 0.49]}, "conductivity_mass_in_electron_masses": {"300 K": [0.55, 0.55, 0.59, null], "600 K": [0.58, 0.58, 0.62, null], "900 K": [0.62, 0.62, 0.65, 0.91]}, "seebeck_mass_in_electron_masses": {"300 K": [0.54, 0.54, 0.56, null], "600 K": [0.55, 0.55, 0.57, null], "900 K": [0.57, 0.57, 0.58, 0.75]}, "highest_power_factor_over_relaxation_time_1e10_W_per_m_K2_s": {"300 K": 3.0, "600 K": 8.3, "900 K": 15}, "doping_at_that_power_factor_per_cm3": {"300 K": 4e+19, "600 K": 1e+20, "900 K": 2e+20}, "seebeck_coefficient_at_that_power_factor_microvolt_per_K": {"300 K": -131, "600 K": -135, "900 K": -133}, "gap_of_these_bands_eV": 4.14}, "ground_state": {"method": "r²SCAN", "program": "dft", "energy_above_hull_meV_per_atom": 28, "magnetic_order": "none"}, "notes_on_the_results": {"notes": ["The bands have a gap of 4.14 eV, against a gap of 4.14 eV without spin–orbit coupling.", "Within 0.3 eV of their bottom, the conduction bands have minima at Γ (one valley).", "A null Seebeck coefficient at one doping is where the Fermi level would lie over 0.5 eV beyond the gap, which wasn't calculated."]}, "run_times": {"this_property": ["r²SCAN+SOC single point with band energies, 3 runs (12 atoms, 4×4×4 k-mesh): from 5 s (bands at 19 k-points) to 10 s (bands at 65 k-points) on 16 vCPUs (AMD EPYC), summing to 24 s.", "BoltzTraP2, band interpolation and Boltzmann transport (12 atoms, 14 bands, 92 irreducible k-points): 11 s on 4 vCPUs (Intel Xeon).", "BoltzTraP2, band interpolation and search for valleys (12 atoms, 14 bands, 92 irreducible k-points): 3 s on 4 vCPUs (Intel Xeon).", "Together these used 7.3 vCPU-minutes."]}}